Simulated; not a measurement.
{"formula": "Ba3GeO", "space_group": "Imma", "property": "relaxed structure and formation energy", "method": {"name": "r²SCAN+rVV10", "program": "dft", "known_error": "On compounds with a large volume per atom in our tests, it missed measured formation enthalpies by 0.06 eV per atom and volumes by 1.7% on average. Its competing phases and elements may have used one too. Put on one zero, their energies agreed within 0.13 meV per atom in nine of ten, but about one magnetic run in fifty ended in another state."}, "notes": ["A learned potential took the relaxation's first steps, and DFT finished it. No distortion of lower symmetry was looked for, except any that an order of spins or orbitals brings, so the crystal may be unstable against one.", "The hull is built from a list of measured and predicted phases of these elements, in the same method. Most of those were relaxed by a learned potential and then loosely by DFT, which in a few left the potential's cell as it was.", "A label such as Ba1 counts that element's sites, in the structure's order.", "The formation energy is relative to bcc Ba, diamond Ge and O₂ molecules."], "caution": "Some of these results are doubtful; see the notes after them.", "structure": {"cell": {"a": 7.532, "b": 10.717, "c": 7.544}, "sites": [["Ba", "4e", 0, 0.25, 0.0784], ["Ba", "8g", 0.25, 0.5405, 0.25], ["Ge", "4e", 0, 0.25, 0.5109], ["O", "4a", 0, 0, 0]], "relaxed_in": "r²SCAN+rVV10", "before_relaxation": {"source": "a calculated one from the Alexandria database", "space_group": "Imma", "cell": {"a": 7.676, "b": 10.933, "c": 7.659}, "sites": [["Ba", "4e", 0, 0.25, 0.0831], ["Ba", "8g", 0.25, 0.5433, 0.25], ["Ge", "4e", 0, 0.25, 0.5133], ["O", "4a", 0, 0, 0]]}}, "values": {"formation_energy_eV_per_atom": -1.559, "energy_above_hull_meV_per_atom": 0, "cohesive_energy_eV_per_atom": 4.28, "band_gap_eV": 0.19, "gap_is_direct": true, "least_direct_gap_eV": 0.19, "density_g_per_cm3": 5.46, "volume_Å3_per_atom": 30.45, "magnetic_order": "none", "dimensions_of_bonding": 3, "is_polar": false, "nearest_neighbours_Å": {"Ba–O": 2.7, "Ba–Ge": 3.26}, "neighbours": {"Ba1": "2 O at 2.74 Å (155° apart), 3 Ge (1 at 3.26 and 2 at 3.83 Å) and 8 Ba (4 at 3.84 and 4 at 3.86 Å) [1 more Ge at 4.28 Å]", "Ba2": "2 O at 2.70 Å (162° apart), 4 Ge (2 at 3.44 and 2 at 4.14 Å) and 8 Ba at 3.77 to 3.87 Å", "Ge": "11 Ba at 3.26 to 4.14 Å [1 more Ba at 4.28 Å]", "O": "6 Ba (4 at 2.70 and 2 at 2.74 Å) [OBa₆ octahedron]"}, "lowest_mixture_of_other_formulas": [{"formula": "Ba2Ge", "space_group": "Pnma", "share_of_atoms": 0.6, "formation_energy_eV_per_atom": -0.662, "structure_is_from": "the Materials Project"}, {"formula": "BaO", "space_group": "Fm-3m", "share_of_atoms": 0.4, "formation_energy_eV_per_atom": -2.831, "structure_is_from": "the Materials Project"}], "energy_above_that_mixture_meV_per_atom": -30}, "measured": ["Measured on Ba3GeO (orthorhombic inverse perovskite, Pnma): band gap 0.58 eV (ceramic, 300 K, diffuse reflectance).", "Measured on Ba3GeO (Pnma): optical gap 0.58 eV (at an unstated temperature, by diffuse reflectance, on a polycrystal)."], "notes_on_the_results": {"notes": ["With a gap as narrow as this crystal's, r²SCAN+rVV10 can put the wrong valley lowest, as it does in Ge.", "Another structure of this formula, one from the Materials Project in space group Pnma, lies 4 meV per atom below the crystal, which counts as a tie, and has nearly the same volume.", "The relaxed crystal is itself among the listed phases, one built by analogy.", "No moments survive from a start with parallel spins.", "The band gap is direct, at Γ.", "In r²SCAN+rVV10, a gap as narrow as this crystal's is often half the real one, or less."]}, "run_times": {"relaxation_and_ground_state": ["The learned potential PET-MAD, first guess at the structure, which DFT may not use (10 atoms): 8 s on 4 vCPUs (AMD EPYC).", "r²SCAN+rVV10 single point, 4 runs (10 atoms): from 9 s (5×5×5 k-mesh) to 15 s (3×3×3 k-mesh, spin-polarised) on 4 vCPUs (AMD EPYC), summing to 48 s.", "r²SCAN+rVV10 relaxation (10 atoms, 72 k-points, 5 steps): 9 s on 16 vCPUs (AMD EPYC).", "r²SCAN+rVV10 single point with band energies (10 atoms, 72 k-points, bands at 92 k-points): 12 s on 16 vCPUs (AMD EPYC).", "r²SCAN+rVV10 single point with band energies, 2 runs (10 atoms, 72 k-points, bands at 4 k-points): 10 to 11 s each on 4 vCPUs (AMD EPYC).", "Together these used 11 vCPU-minutes."]}}